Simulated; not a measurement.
{"material": "amorphous SiO₂/largely crystalline HfO₂ with an oxide layer of 75% Ga and 25% W", "family": "dipole layers between amorphous silica and largely crystalline hafnia", "design": {"dopant": "W", "codopant": "Ga", "share": 75}, "added_cations_1e14_per_cm2": {"Ga": 5.44, "W": 1.81}, "method": "Learned potentials made this structure. NEP89 quenched the two films, and PET-MAD relaxed them, and then, with every mass set to 25 u, melted the middle of the stack at 5000 K, held it at 3200 K for 4.5 ps, cooled it to 1400 K in 9 ps and then to 100 K, and relaxed it. r²SCAN at 500 eV (PAW, Γ point, dipole correction) then relaxed it for up to 12 steps, towards 0.12 eV/Å. Atoms tagged 0 stayed where the potentials put them, and those tagged 2 moved as one body. The undoped stacks' and crystalline oxides' values were calculated beforehand in the DFT code, with the same PAW files. A threshold shift is the vacuum step of a blank, which is the same stack with a layer of HfO₂, less this stack's.", "check_against_measurements": "This method missed its check: for six elements, differences between mean shifts were 0.32 V off, where 0.25 was allowed and predicting no change gives 0.44. That supports a large change's direction, and not its size. The other quantities are unchecked. No measured shift was compared for Ga. No measured shift was compared for W.", "limits": "There is no silicon channel, gate metal or fixed charge, and the layer was put at the interface by hand. The potentials have no explicit long-range electrostatics. PET-MAD's energies favour large dipoles more than r²SCAN's do, so it probably exaggerates differences between layers. The slab's free faces can set its gap. The melt's height is fixed by an assumed volume for each oxide, which the added thickness mostly repeats.", "note": "This is one small glass. Its step scatters from glass to glass by 0.6 to 1.2 V, depending on the layer, so only the mean of many is a prediction. A state's shares are as the DFT code divides it among the atoms, and another division would give other shares.", "zero_of_the_shifts": "The blank only adds HfO₂ to HfO₂, which should shift nothing, yet its vacuum step lies 0.26 ± 0.05 V from that of the stack with no layer, for an unknown cause. So the zero of these shifts is unsure by about that much, and those from the blank were mostly more negative than the measured ones.", "threshold_shift_of_all_cells_V": {"mean": 0.185, "standard_error": 0.071, "cells": 127, "mean_from_the_stack_with_no_layer": 0.453}, "r2SCAN": {"vacuum_step_hafnia_less_silica_eV": -2.121, "slab_gap_eV": 3.538, "highest_filled_state_shares": {"O": 0.96, "Si": 0.04, "Hf": 0.0, "Ga": 0.0, "W": 0.0}, "lowest_empty_state_shares": {"O": 0.42, "Si": 0.01, "Hf": 0.02, "Ga": 0.02, "W": 0.54}, "threshold_shift_V": 1.152, "largest_force_left_eV_per_angstrom": 0.08, "dopants": {"Ga": {"effective_coordination_number": 4.05, "oxygen_bond_angstrom": 1.857, "share_of_its_oxygens_on_Si": 0.32, "share_of_its_oxygens_on_Hf": 0.55}, "W": {"effective_coordination_number": 3.85, "oxygen_bond_angstrom": 1.778, "share_of_its_oxygens_on_Si": 0.12, "share_of_its_oxygens_on_Hf": 0.38}}, "Si_O_Si_bridges": 44, "oxygens_on_one_Si": 8, "O_O_bonds": 0}, "structure_from_the_learned_potentials": {"cell_angstrom": [10.5, 10.5, 29.0], "elements": "O O O Si O O Si O O Si Si Si O O Si Si O Si O Si O Si Si Si O O Si O Si O O O Si Si O O Si O O Si O O Si O O O O O O O O O O Si O Si Si O O Si O O O O O O O O Si O O O O Hf Hf O O O O O O O O Hf Hf O O Hf O O O Hf O O O O Hf Hf O O O O Hf O Hf O O O Hf O Hf Hf O O O O O Hf Hf Hf O O O Hf Hf O O Hf O Hf O O O Hf O Hf O O O O Hf O Hf O Ga O Ga O O Ga O O W Ga Ga O O O O W O O O O O Ga O", "tags": "01101111001111000100001000001101110101111011110100001100111001111000101021211221222121121211111111222211122221221211122112212211122222112112221111111111111111111111111", "positions_angstrom": [[9.99, 1.163, 5.283], [6.377, 1.521, 10.87], [5.086, 8.962, 13.494], [6.334, 0.602, 7.073], [10.216, 8.361, 9.232], [9.057, 6.804, 11.68], [10.216, 6.022, 12.419], [0.401, 9.564, 11.275], [8.33, 4.993, 7.776], [7.31, 4.896, 9.04], [0.108, 1.463, 9.123], [4.368, 9.207, 9.501], [8.161, 8.872, 10.736], [0.051, 2.672, 10.182], [10.016, 8.405, 7.664], [2.273, 7.023, 6.893], [2.165, 5.665, 5.995], [7.647, 7.321, 11.059], [5.89, 4.426, 8.359], [10.462, 2.546, 6.072], [2.137, 4.033, 8.065], [7.879, 7.685, 5.85], [2.669, 5.905, 12.004], [8.198, 4.75, 6.159], [9.816, 9.944, 7.163], [5.176, 10.099, 6.521], [4.969, 8.501, 6.743], [7.59, 0.715, 6.055], [5.85, 2.315, 12.248], [7.185, 6.36, 9.808], [8.616, 7.689, 7.287], [6.722, 1.87, 13.546], [9.888, 4.112, 10.351], [9.609, 9.453, 10.275], [2.608, 6.528, 8.418], [8.275, 4.023, 10.042], [9.007, 10.452, 5.838], [2.929, 4.852, 13.19], [2.656, 5.13, 10.571], [6.054, 0.299, 9.841], [2.693, 0.033, 11.936], [3.49, 7.952, 6.299], [5.138, 7.465, 12.992], [1.201, 6.61, 12.227], [9.419, 0.429, 9.601], [3.476, 0.587, 14.557], [8.546, 9.016, 5.086], [10.11, 4.489, 11.923], [6.987, 0.029, 8.438], [0.841, 7.789, 6.942], [8.214, 6.169, 5.316], [1.482, 3.083, 5.712], [5.638, 9.34, 10.566], [3.066, 1.121, 13.074], [6.249, 7.796, 6.005], [5.566, 3.624, 6.96], [1.903, 5.23, 9.15], [6.533, 7.184, 12.216], [1.484, 0.642, 9.461], [2.477, 4.132, 6.48], [10.492, 2.224, 7.655], [4.28, 1.957, 12.428], [4.534, 0.331, 9.148], [2.832, 8.951, 9.944], [3.888, 6.998, 12.027], [5.664, 2.043, 7.273], [4.088, 3.887, 6.332], [4.992, 8.235, 8.332], [1.845, 10.067, 10.661], [6.736, 4.058, 5.912], [0.28, 5.196, 9.474], [9.41, 3.754, 5.729], [3.539, 0.311, 21.9], [8.98, 0.226, 19.706], [2.126, 5.568, 22.385], [2.344, 1.958, 20.245], [10.236, 9.165, 20.078], [8.747, 2.069, 23.864], [8.749, 9.065, 23.866], [1.936, 3.806, 18.558], [1.011, 0.318, 22.1], [6.262, 3.819, 22.1], [0.689, 9.069, 23.912], [4.008, 6.969, 16.241], [10.043, 0.317, 23.492], [6.809, 1.889, 16.636], [0.088, 7.372, 18.472], [2.127, 9.068, 22.385], [4.79, 3.59, 15.124], [8.748, 5.569, 23.867], [1.936, 2.392, 16.44], [8.821, 3.842, 19.826], [7.624, 1.934, 20.082], [8.481, 9.009, 15.262], [7.697, 5.675, 20.364], [4.839, 2.141, 20.096], [3.83, 7.186, 19.777], [6.193, 2.263, 18.453], [8.79, 7.312, 21.907], [3.497, 9.066, 23.858], [8.791, 0.313, 21.909], [0.688, 2.069, 23.913], [1.212, 9.071, 18.61], [2.472, 8.988, 20.258], [1.253, 5.718, 18.289], [6.263, 0.32, 22.099], [3.538, 3.815, 21.902], [1.01, 3.818, 22.097], [4.79, 7.318, 23.487], [10.129, 5.3, 19.594], [7.379, 9.069, 22.392], [2.125, 2.069, 22.384], [7.69, 9.126, 20.2], [5.936, 2.068, 23.913], [2.353, 5.682, 20.165], [5.187, 6.902, 18.024], [0.408, 8.897, 16.534], [4.79, 0.317, 23.485], [10.043, 3.817, 23.491], [1.339, 1.866, 18.471], [0.022, 0.28, 18.174], [1.012, 7.317, 22.099], [6.264, 7.319, 22.102], [3.613, 3.767, 19.803], [4.79, 3.818, 23.486], [5.937, 5.568, 23.914], [4.982, 8.847, 19.775], [6.308, 8.888, 18.168], [2.607, 7.412, 18.12], [7.377, 2.069, 22.392], [3.496, 2.066, 23.855], [3.497, 5.569, 23.856], [0.69, 5.567, 23.911], [10.043, 7.317, 23.491], [2.796, 5.341, 16.573], [9.049, 7.338, 19.797], [3.54, 7.314, 21.9], [7.294, 4.084, 18.448], [8.189, 10.012, 17.806], [8.788, 3.816, 21.909], [7.378, 5.569, 22.394], [5.937, 9.07, 23.913], [3.99, 0.231, 19.823], [5.613, 0.316, 18.521], [4.234, 9.529, 14.986], [2.617, 0.219, 18.326], [0.984, 1.921, 14.931], [7.707, 4.316, 15.322], [5.823, 3.958, 12.287], [6.51, 2.731, 15.114], [10.247, 3.35, 14.704], [10.197, 5.124, 16.839], [9.468, 9.903, 16.33], [6.482, 5.737, 18.87], [3.412, 3.59, 16.42], [1.742, 2.003, 13.346], [5.271, 8.869, 16.435], [7.649, 7.238, 18.342], [4.918, 5.372, 19.941], [9.433, 4.759, 15.28], [2.944, 8.249, 15.379], [10.078, 2.304, 19.445], [4.489, 3.337, 17.915], [10.067, 0.845, 15.408], [5.016, 6.391, 14.322], [4.674, 4.607, 13.563], [9.827, 6.042, 14.043]]}, "structure_after_r2SCAN": {"cell_angstrom": [10.5, 10.5, 29.0], "elements": "O O O Si O O Si O O Si Si Si O O Si Si O Si O Si O Si Si Si O O Si O Si O O O Si Si O O Si O O Si O O Si O O O O O O O O O O Si O Si Si O O Si O O O O O O O O Si O O O O Hf Hf O O O O O O O O Hf Hf O O Hf O O O Hf O O O O Hf Hf O O O O Hf O Hf O O O Hf O Hf Hf O O O O O Hf Hf Hf O O O Hf Hf O O Hf O Hf O O O Hf O Hf O O O O Hf O Hf O Ga O Ga O O Ga O O W Ga Ga O O O O W O O O O O Ga O", "tags": "01101111001111000100001000001101110101111011110100001100111001111000101021211221222121121211111111222211122221221211122112212211122222112112221111111111111111111111111", "positions_angstrom": [[9.99, 1.163, 5.283], [6.51, 1.484, 10.735], [5.19, 8.813, 13.438], [6.334, 0.602, 7.073], [10.233, 8.372, 9.231], [9.189, 6.835, 11.645], [10.303, 5.997, 12.39], [0.434, 9.571, 11.277], [8.33, 4.993, 7.776], [7.31, 4.896, 9.04], [0.135, 1.465, 9.116], [4.361, 9.183, 9.503], [8.197, 8.875, 10.739], [0.08, 2.678, 10.166], [10.016, 8.405, 7.664], [2.273, 7.023, 6.893], [2.165, 5.665, 5.995], [7.752, 7.304, 11.033], [5.89, 4.426, 8.359], [10.462, 2.546, 6.072], [2.137, 4.033, 8.065], [7.879, 7.685, 5.85], [2.753, 5.819, 11.974], [8.198, 4.75, 6.159], [9.816, 9.944, 7.163], [5.176, 10.099, 6.521], [4.969, 8.501, 6.743], [7.59, 0.715, 6.055], [6.025, 2.238, 12.113], [7.256, 6.371, 9.78], [8.616, 7.689, 7.287], [6.993, 1.818, 13.339], [9.898, 4.11, 10.316], [9.64, 9.466, 10.277], [2.608, 6.528, 8.418], [8.282, 4.016, 10.035], [9.007, 10.452, 5.838], [3.036, 4.744, 13.134], [2.677, 5.067, 10.539], [6.063, 0.243, 9.81], [2.801, -0.085, 11.882], [3.49, 7.952, 6.299], [5.252, 7.326, 12.921], [1.306, 6.548, 12.247], [9.449, 0.435, 9.601], [3.605, 0.411, 14.488], [8.546, 9.016, 5.086], [10.133, 4.476, 11.89], [6.987, 0.029, 8.438], [0.841, 7.789, 6.942], [8.214, 6.169, 5.316], [1.482, 3.083, 5.712], [5.64, 9.305, 10.562], [3.255, 0.981, 13.002], [6.249, 7.796, 6.005], [5.566, 3.624, 6.96], [1.906, 5.228, 9.137], [6.664, 7.077, 12.19], [1.512, 0.639, 9.46], [2.477, 4.132, 6.48], [10.492, 2.224, 7.655], [4.494, 1.778, 12.38], [4.527, 0.306, 9.161], [2.818, 8.9, 9.892], [3.998, 6.882, 11.955], [5.664, 2.043, 7.273], [4.088, 3.887, 6.332], [4.992, 8.235, 8.332], [1.874, 10.036, 10.63], [6.736, 4.058, 5.912], [0.284, 5.214, 9.461], [9.41, 3.754, 5.729], [3.728, -0.14, 21.635], [9.16, -0.208, 19.449], [2.315, 5.116, 22.12], [2.535, 1.486, 19.974], [10.401, 8.717, 19.812], [8.936, 1.618, 23.6], [8.938, 8.614, 23.601], [2.095, 3.384, 18.379], [1.2, -0.133, 21.835], [6.451, 3.368, 21.835], [0.878, 8.618, 23.647], [4.102, 6.691, 16.066], [10.232, -0.134, 23.227], [6.974, 1.502, 16.376], [0.29, 6.932, 18.211], [2.316, 8.616, 22.12], [4.948, 3.358, 14.941], [8.937, 5.118, 23.602], [2.034, 2.093, 16.224], [9.002, 3.409, 19.563], [7.813, 1.5, 19.829], [8.596, 8.772, 14.918], [7.859, 5.236, 20.099], [5.026, 1.719, 19.858], [4.021, 6.765, 19.534], [6.361, 1.828, 18.206], [8.979, 6.861, 21.642], [3.686, 8.614, 23.593], [8.98, -0.138, 21.644], [0.878, 1.617, 23.648], [1.372, 8.65, 18.336], [2.633, 8.566, 19.995], [1.456, 5.294, 18.06], [6.452, -0.131, 21.834], [3.726, 3.364, 21.637], [1.198, 3.366, 21.832], [4.979, 6.866, 23.222], [10.298, 4.886, 19.374], [7.568, 8.618, 22.128], [2.314, 1.618, 22.119], [7.858, 8.688, 19.932], [6.126, 1.617, 23.648], [2.541, 5.276, 19.916], [5.384, 6.499, 17.79], [0.445, 8.484, 16.27], [4.979, -0.134, 23.22], [10.232, 3.366, 23.226], [1.512, 1.443, 18.195], [0.195, -0.143, 17.943], [1.201, 6.866, 21.834], [6.453, 6.868, 21.836], [3.796, 3.33, 19.549], [4.979, 3.366, 23.221], [6.126, 5.116, 23.649], [5.151, 8.43, 19.559], [6.488, 8.466, 17.972], [2.803, 7.03, 17.881], [7.566, 1.618, 22.126], [3.684, 1.615, 23.59], [3.686, 5.118, 23.592], [0.879, 5.115, 23.646], [10.232, 6.866, 23.226], [2.933, 4.976, 16.4], [9.248, 6.882, 19.529], [3.728, 6.862, 21.635], [7.465, 3.644, 18.196], [8.34, 9.614, 17.561], [8.977, 3.365, 21.644], [7.567, 5.117, 22.128], [6.126, 8.619, 23.648], [4.146, -0.183, 19.558], [5.795, -0.106, 18.295], [4.296, 9.312, 14.916], [2.795, -0.21, 18.033], [1.06, 1.687, 14.708], [7.818, 4.102, 15.215], [5.912, 3.871, 12.116], [6.66, 2.505, 14.958], [10.3, 3.095, 14.414], [10.36, 4.684, 16.662], [9.574, 9.572, 16.06], [6.668, 5.305, 18.594], [3.549, 3.236, 16.186], [1.978, 1.944, 13.233], [5.341, 8.528, 16.307], [7.853, 6.8, 18.073], [5.098, 4.932, 19.664], [9.55, 4.496, 15.102], [3.029, 7.995, 15.24], [10.261, 1.891, 19.179], [4.627, 2.864, 17.66], [10.226, 0.566, 15.245], [5.151, 6.204, 14.209], [4.79, 4.45, 13.428], [9.918, 5.92, 14.02]]}, "run_times": ["melt and quench of 2 cells with the learned potential PET-MAD, 64 runs (167 atoms): 2,090 to 6,713 s each on 4 vCPUs (AMD EPYC, Intel Xeon).", "r²SCAN relaxation, 127 runs (167 atoms): 114 to 1,337 s each on 16 vCPUs (AMD EPYC, Intel Xeon).", "HSE06 single point, 4 runs (167 atoms): 432 to 1,443 s each on 16 vCPUs (AMD EPYC, Intel Xeon)."]}